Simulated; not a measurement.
{"formula": "NaPb2InI6", "space_group": "R3", "property": "relaxed structure and formation energy", "method": {"name": "r²SCAN+rVV10", "program": "dft"}, "notes": ["A learned potential took the relaxation's first steps, and DFT finished it. No distortion of lower symmetry was looked for, except any that an order of spins or orbitals brings, so the crystal may be unstable against one.", "The values with spin–orbit coupling rest on a further run, with no atom moved. All the others leave it out. In our tests on four compounds of Pb, formation energies lay 0.12 eV per atom below measured enthalpies on average without the coupling, and 0.03 below with it.", "The hull is built from a list of measured and predicted phases of these elements, in the same method. Most of those were relaxed by a learned potential and then loosely by DFT, which in a few left the potential's cell as it was.", "Without spin–orbit coupling, which lowers free atoms of Tl, Pb, Bi and Po, the cohesive energy is too high.", "A label such as Pb1 counts that element's sites, in the structure's order.", "The formation energy is relative to bcc Na, fcc Pb, fcc In and solid I₂.", "Our list of phases has no other structure of this formula, so none was compared.", "Without spin–orbit coupling, the gap in r²SCAN+rVV10 of a compound of Pb, Bi or Po can be far wider than the real one, as it is in PbTe and Bi₂Te₃.", "With spin–orbit coupling a gap in r²SCAN+rVV10 is usually too narrow, so it needn't be nearer the real one than the gap without."], "structure": {"cell": {"a": 8.136, "c": 22.237}, "sites": [["Na", "3a", 0, 0, 0], ["Pb", "3a", 0, 0, 0.1883], ["Pb", "3a", 0, 0, 0.6824], ["In", "3a", 0, 0, 0.4934], ["I", "9b", 0.0097, 0.3407, 0.2632], ["I", "9b", 0.0448, 0.6968, 0.76]], "relaxed_in": "r²SCAN+rVV10", "before_relaxation": {"source": "a calculated one from the Alexandria database", "space_group": "R3", "cell": {"a": 8.324, "c": 22.429}, "sites": [["Na", "3a", 0, 0, 0], ["Pb", "3a", 0, 0, 0.1918], ["Pb", "3a", 0, 0, 0.688], ["In", "3a", 0, 0, 0.4948], ["I", "9b", 0.0217, 0.3462, 0.2667], ["I", "9b", 0.0514, 0.6983, 0.7633]]}}, "values": {"formation_energy_eV_per_atom": -0.785, "energy_above_hull_meV_per_atom": 54, "cohesive_energy_eV_per_atom": 2.65, "band_gap_eV": 1.94, "gap_is_direct": false, "least_direct_gap_eV": 2.21, "density_g_per_cm3": 5.13, "volume_Å3_per_atom": 42.49, "magnetic_order": "none", "formation_energy_with_spin_orbit_eV_per_atom": -0.727, "band_gap_with_spin_orbit_eV": 1.03, "least_direct_gap_with_spin_orbit_eV": 1.27, "dimensions_of_bonding": 3, "is_polar": true, "nearest_neighbours_Å": {"Na–I": 3.17, "Pb–I": 3.18, "In–I": 3.36}, "neighbours": {"Na": "6 I (3 at 3.17 and 3 at 3.23 Å) [NaI₆ octahedron, angles 83 to 98°]", "Pb1": "6 I (3 at 3.20 and 3 at 3.26 Å) [PbI₆ octahedron, angles 82 to 95°]", "Pb2": "6 I (3 at 3.18 and 3 at 3.26 Å) [PbI₆ octahedron, angles 85 to 93°]", "In": "6 I (3 at 3.36 and 3 at 3.50 Å) [InI₆ octahedron, angles 82 to 102°]", "I1": "1 Na at 3.17 Å, 2 Pb at 3.20 and 3.26 Å and 1 In at 3.50 Å", "I2": "2 Pb at 3.18 and 3.26 Å, 1 Na at 3.23 Å and 1 In at 3.36 Å"}, "lowest_mixture_of_other_formulas": [{"formula": "PbI2", "space_group": "P6_3mc", "share_of_atoms": 0.6, "formation_energy_eV_per_atom": -0.732, "structure_is_from": "the Materials Project"}, {"formula": "InI", "space_group": "Cmcm", "share_of_atoms": 0.2, "formation_energy_eV_per_atom": -0.522, "structure_is_from": "the Materials Project"}, {"formula": "NaI", "space_group": "Fm-3m", "share_of_atoms": 0.2, "formation_energy_eV_per_atom": -1.472, "structure_is_from": "the Materials Project"}], "energy_above_that_mixture_meV_per_atom": 54}, "notes_on_the_results": {"notes": ["Through its 6 I, Na shares a face with 1 Pb, edges with 3 Pb, and corners with 3 Pb and 6 In. Through its 6 I, Pb1 shares a face with 1 Na, edges with 3 In, and corners with 3 Na and 6 Pb (Pb–I–Pb 132 to 141°). Through its 6 I, Pb2 shares a face with 1 In, edges with 3 Na, and corners with 6 Pb (Pb–I–Pb 132 to 141°) and 3 In. Through its 6 I, In shares a face with 1 Pb, edges with 3 Pb, and corners with 6 Na and 3 Pb.", "No moments survive from a start with parallel spins.", "The band gap is indirect, from the zone-boundary point k = (0, 0, 1.5) to a point near k = (0, 0, 0.2). The least direct gap lies at a point near k = (0.01, 0.1, 0.45). Here k is in the reciprocal axes of the conventional cell."], "on_the_method": {"known_error": "On compounds with a large volume per atom in our tests, it missed measured formation enthalpies by 0.06 eV per atom and volumes by 1.7% on average. Its competing phases and elements may have used any of our builds. Put on one zero, their energies agreed within 0.13 meV per atom in nine of ten, but about one magnetic run in fifty ended in another state."}}, "run_times": {"relaxation_and_ground_state": ["The learned potential PET-MAD, first guess at the structure, which DFT may not use (10 atoms): 10 s on 4 vCPUs (AMD EPYC).", "r²SCAN+rVV10 single point, 2 runs (10 atoms): 11 s (16 k-points) and 24 s (25 k-points, spin-polarised) on 4 vCPUs (Intel Xeon).", "r²SCAN+rVV10 relaxation, 2 runs (10 atoms): 15 s (98 k-points, 2 steps) and 20 s (25 k-points, 7 steps) on 16 vCPUs (Intel Xeon).", "r²SCAN+rVV10 single point with band energies, 2 runs (10 atoms, 25 k-points): 11 s (bands at 35 k-points) and 14 s (bands at 43 k-points) on 16 vCPUs (Intel Xeon).", "r²SCAN+rVV10 single point with band energies, 2 runs (10 atoms, 25 k-points): 33 s (bands at 22 k-points) and 40 s (bands at 29 k-points) on 4 vCPUs (Intel Xeon).", "r²SCAN+rVV10+SOC single point with band energies, 2 runs (10 atoms, 16 k-points): 29 s (with a search for the band edges over many further k-points) and 35 s (bands at 11 k-points) on 16 vCPUs (Intel Xeon).", "Together these used 41 vCPU-minutes."]}}